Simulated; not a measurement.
{"formula": "EuB6", "space_group": "Pm-3m", "property": "surface energy and work function", "of": {"face": "(1 1 0)", "terminations": ["EuB2, with 2 B at 0.88 Å beneath it as cut", "2 B, with 2 B at 1.18 Å beneath it as cut"]}, "method": {"name": "r²SCAN on a slab", "program": "dft", "known_error": "In our r²SCAN tests on four faces of Fe and Ni, work functions were 0.25 to 1.0 eV too low, and Fe's mean surface energy matched measurement; other magnets' are untested."}, "notes": ["The slab was started in the crystal's magnetic order, and no other was tried at the face.", "The surface stress is rough: in our test on one face of a metal, it went from 0.8 to 1.9 N/m with the mesh and the thickness.", "The moments are sizes, for each element's outermost atoms, however deep those lie. Each is within a sphere whose radius is about 0.4 of its atom's shortest bond, so a change in that bond at the face changes the value by that alone.", "The cut breaks 49.2 Eu–B (3.05 Å) and 24.6 B–B (1.75 Å) bonds per nm², for the two new faces together.", "The slab's two sides differ, so its energy and stress are their means, and any pair of numbers is in the order of the terminations.", "The slab is bare and stoichiometric. A learned potential (PET-OMat) chose its cut and starting positions, from which r²SCAN relaxed it, with its middle held. A reconstruction may have been missed, and no other thickness was tried.", "The remaining notes are on the crystal's structure and ground state.", "r²SCAN puts Eu's filled 4f levels too high, which narrows the gap of a compound of divalent Eu or closes it, and its volume can be 5% too small. It also binds trivalent Eu too weakly, by about 0.6 eV for each Eu atom beyond its usual error, in our test against measurement.", "r²SCAN can choose the wrong magnetic order in a metal."], "caution": "The crystal's structure or ground state is in some doubt; see the notes after the results.", "values": {"mean_surface_energy_J_per_m2": 2.63, "work_function_eV": [3.01, 5.34], "mean_tensile_surface_stress_averaged_over_directions_N_per_m": 0.8, "outer_atoms_move_out_from_slab_middle_A": [{"Eu": -0.3, "B": -0.13}, {"B": -0.26}], "moment_within_spheres_of_topmost_atoms_μB": [{"Eu": 6.67}, {"Eu": 6.59}], "their_moment_within_spheres_in_the_crystal_μB": [{"Eu": 6.73}, {"Eu": 6.73}]}, "measured": ["Measured on EuB6 (Pm-3m): work function 4.9 eV (probably apparent work function, thermionic emission).", "Measured on EuB6 (Pm-3m): work function 4.89 eV (298 K).", "Measured on EuB6 (Pm-3m): work function 4.9 eV (thermionic emission).", "Measured on EuB6 (Pm-3m): work function 4.9 eV (thermionic constant term, thermionic emission)."], "structure": {"cell": {"a": 4.153}, "sites": [["Eu", "1a", 0, 0, 0], ["B", "6f", 0.2016, 0.5, 0.5]], "relaxed_in": "r²SCAN", "starting_structure": "a measured one from the Crystallography Open Database", "slab": {"atoms": 112, "thickness_A": 11.7, "surface_cell": {"a": 5.87, "b": 16.61, "gamma": 90.0}}}, "ground_state": {"method": "r²SCAN", "program": "dft", "energy_above_hull_meV_per_atom": 0, "magnetic_order": "antiferromagnetic", "kind_of_order_is_decided_in_this_method": false}, "notes_on_the_results": {"notes": ["The remaining notes are on the crystal's structure and ground state.", "The magnetic order is undecided, since the lowest states are too close to rank with confidence."]}, "run_times": {"this_property": ["The learned potential PET-OMat, first guess at the structure, which DFT may not use (28 atoms): 11 s on 4 vCPUs (AMD EPYC).", "The learned potential PET-OMat, screening and relaxations of candidate slabs, 5 runs: from 11 s (at most 96 atoms) to 4.6 min (at most 200 atoms, 4 faces) on 16 vCPUs, summing to 9.1 min.", "r²SCAN relaxation in a fixed cell, 4 runs (spin-polarised, cell with vacuum): from 39 s (28 atoms, 81 k-points, 7 steps) to 3.2 min (112 atoms, 21 k-points, 7 steps) on 16 vCPUs (AMD EPYC), summing to 8.6 min.", "r²SCAN single point, 8 runs (spin-polarised): from 28 s (28 atoms, 784 k-points) to 4.4 min (112 atoms, 40 k-points, cell with vacuum) on 16 vCPUs (AMD EPYC), summing to 17 min.", "Together these used 9.2 vCPU-hours.", "These runs were for 4 cuts of its faces together."]}}